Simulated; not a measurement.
{"formula": "SiC", "space_group": "F-43m", "property": "point defect", "of": {"defect": "interstitial Pd"}, "method": {"name": "r²SCAN supercell at one k-point, searched from several starting structures in PBEsol, corrected for its size, and set against HSE06's band edges, with the energies of the states that are stable or nearly so from a larger supercell of 144 atoms", "program": "VASP 6.6.1, with our DFT code for the band edges and the permittivity, and pydefect 0.10.1 for the correction", "known_error": "Twenty-nine levels of Ti to Cu, nearly all in tetrahedral semiconductors, were 0.2 eV from measured ones on average, but both in gaps of over 3.5 eV were 0.8 too high; formation energies were 0.5 eV off for Schottky and Frenkel pairs, nearly all in halides, and a like calculation of neutral oxygen vacancies was 0.8 eV off; those tests had no larger supercell and no 4d or 5d guest."}, "notes": ["The remaining notes are on the crystal's structure and ground state.", "The gap in r²SCAN is typically 20 to 30% too narrow, by our tests."], "caution": "Some of these results are doubtful; see the notes after them.", "values": {"host_band_gap_eV": 2.23, "stable_charges": [2, 1, 0], "further_charges_may_be_stable": true, "transition_levels": [{"charges": "+2/+1", "above_valence_band_eV": 0.35, "below_conduction_band_eV": 1.88}, {"charges": "+1/0", "above_valence_band_eV": 1.13, "below_conduction_band_eV": 1.1}], "formation_energy_with_fermi_level_at_valence_band_top_eV": {"+4": 8.04, "+3": 7.68, "+2": 7.05, "+1": 7.4, "0": 8.53}, "formation_energy_with_fermi_level_in_mid_gap_eV": 8.51, "growth_for_these_energies": {"favours_the_defect": "most", "chemical_potentials_from_elements_at_0_K_eV": {"Pd": -0.72}, "in_equilibrium_with": ["elemental C", "solid Pd₂Si from the Materials Project"]}, "unpaired_electrons": {"+2": 0, "+1": 1, "0": 0}, "capture_of_a_carrier": {"charge_before": 0, "captures": "hole", "zero_phonon_line_eV": 1.13, "relaxation_energy_eV": 0.69, "mean_phonon_energy_meV": 35, "huang_rhys_factor": 19.8, "classical_barrier_to_nonradiative_capture_eV": 0.07, "emission_peak_if_radiative_eV": null, "emission_width_at_300_K_eV": null}}, "structure": {"cell": {"a": 4.356}, "sites": [["Si", "4a", 0, 0, 0], ["C", "4c", 0.25, 0.25, 0.25]], "relaxed_in": "r²SCAN", "starting_structure": "a measured one from the Crystallography Open Database"}, "ground_state": {"method": "r²SCAN", "program": "our DFT code", "energy_above_hull_meV_per_atom": 0, "magnetic_order": "none"}, "notes_on_the_results": {"notes": ["Charges from +4 to 0 were calculated, in a supercell of 72 atoms whose images lie 9.7 Å apart. There, at one mean-value k-point, away from Γ, VASP relaxed 18 defect structures with PBEsol, and then, with r²SCAN, the best at each charge that the defect held. A relaxation stops, often at its first step in the second functional, once it is predicted to gain under 4 meV more in the first or 8 meV in the second, and that gain is counted. One that runs out of steps may have up to 50 meV left. The size correction (after Kumagai and Oba) uses a static permittivity of 9.8.", "Aligned by the mean electrostatic potential, HSE06's valence-band top lies 0.50 eV below r²SCAN's, and its conduction-band bottom 0.01 eV above r²SCAN's, whose gap is 1.72 eV with the supercell's settings. Unless it is said below, a deep level stays put while those edges move, so its depth changes by that edge's shift.", "With r²SCAN, VASP also relaxed the states that are stable or nearly so in a larger supercell, of 144 atoms whose images lie 12.7 Å apart, and corrected them likewise. That changed their energies by −0.03 eV at +2, −0.05 eV at +1 and −0.02 eV at 0. The results include those changes, while the structures, the relaxation that follows a capture and any other state's energy are the first cell's. Counting from the valence-band top, the first cell alone gave (+2/+1) at 0.37 eV; (+1/0) at 1.10 eV.", "At a charge of +2, it has 4 C at 1.95 to 2.25 Å and 3 Si at 2.16 to 2.32 Å. At a charge of +1, with one unpaired electron and 60% of the atoms' spin on one C and one Pd, it has 4 C at 1.98 to 2.23 Å and 5 Si at 2.14 to 2.41 Å. At a charge of 0, it has 4 C at 2.08 Å and 6 Si at 2.31 Å.", "From its element at 0 K, whatever else that would form, it costs 0.72 eV less.", "At a charge of 0 the defect can capture a hole from the valence-band top, which frees 1.13 eV. The atoms then move, by 4.8 amu^½ Å in mass-weighted distance, and give 0.69 eV to phonons, so the emission peaks at 0.45 eV. Of that relaxation, 0.05 eV is the correction for the cell's size, mostly for the ions' polarisation beyond it. The motion and its forces are only those within the cell. By the forces that set off that motion, the phonons' mean energy is 35 meV, and so the Huang–Rhys factor is 20. That makes the band 0.36 eV wide at half its height in the cold, and 0.48 eV at 300 K. The two states' parabolas cross 0.07 eV up, which is the classical barrier to capture without light. Any error in HSE06's gap passes into these energies. Stiff modes rule the phonons' mean energy, so the Huang–Rhys factor is a lower bound. This isn't the light of a transition within Pd's own d or f shells, which wasn't calculated. By these energies so much of what the capture frees goes to phonons that it would hardly give light, so its peak and width are only for information. In our tests in GaN, this method's emission peaks were 0.15 to 0.9 eV too low.", "Where Pd has a partly filled d or f shell, its levels are less sure, since r²SCAN misplaces such a shell. No run was made at a negative charge, since the search stops where PBEsol shows no level of the defect's own for more electrons, so such a state isn't ruled out.", "At a charge of +4 and +3, where it isn't stable, the last carriers may be the band's own, which only so small a cell holds near the defect. The size correction reaches 4.5 eV in the first supercell, so the energy at a charge of +4 and +3 is less sure. The level (+2/+1) lies inside r²SCAN's own valence band, and would leave the gap if it moved with that edge to HSE06's. Each charge's spin was chosen at a k-point that splits degenerate levels, and in PBEsol unless another came close there, so a higher one may be the true one. Only its likeliest places were calculated, so a lower one may have been missed. Only the nearest neighbours are listed, so longer bonds may be left out.", "The functionals r²SCAN, HSE06 and DD-RSH-CAM agree that this defect can turn positive (a donor level), and that it is stable at a charge of +2, +1 and 0. A level counts here however deep it is, and needn't dope the crystal. Further charges may be stable in each. Of the levels that can be compared, (+2/+1) differs most: r²SCAN, HSE06 and DD-RSH-CAM put it 16%, 6% and 10% of the way up their gaps, and differ by 10% of the gap. These results aren't independent: each hybrid starts from r²SCAN's structures and spins and tries no other charge, and r²SCAN takes HSE06's band edges.", "Across a series of dopants between the atoms in this crystal, r²SCAN, HSE06 and DD-RSH-CAM agree on the trend of the levels that all three give as values. Among 9 dopants, 35 pairs of those levels have the same charges and lie at least 5% of the gap apart in some functional, and all three put 35 of these pairs in the same order. That leaves out any level that one of them doesn't settle, on which they may agree less. On whether a dopant can turn positive, negative, both or neither anywhere in the gap, they agree for 9 of the 9 whose stable charges all three give."]}, "run_times": {"this_property": ["Our DFT code, r²SCAN single point (2 atoms, 432 k-points): 3 s on 4 vCPUs (AMD EPYC).", "Our DFT code, HSE06 single point with band energies (2 atoms, 432 k-points, bands at 1 k-point): 4 s on 16 vCPUs (AMD EPYC).", "Our DFT code, r²SCAN single point with band energies (2 atoms, 10×10×10 k-mesh, bands at 4 k-points): 3 s on 4 vCPUs (AMD EPYC).", "Our DFT code, r²SCAN DFPT Γ-point phonons, permittivity and Born charges with their ground state (2 atoms, 432 k-points, further k-points of its own for the field's response): 5 s on 4 vCPUs (AMD EPYC).", "pydefect, finite-size charge corrections, 23 runs: 1 to 3 s each on 4 vCPUs (AMD EPYC), summing to 49 s.", "Its runs, timed or not, include those on the perfect crystal, and any on an element, but not those behind its hull of competing phases."]}}